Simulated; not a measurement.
{"formula": "Bi2ZnO4", "space_group": "C2/m", "property": "band gap under pressure", "method": {"name": "r²SCAN, from cells of slightly less and more volume with the shape and atoms relaxed, at 0 K", "program": "dft", "known_error": "In our tests of r²SCAN on nine mostly stiff crystals without moments, the gap's dE/d ln V was on average 1.0 eV from the measured one and its dE/dP 7 meV per GPa, though a soft crystal's error per GPa can be many times that."}, "notes": ["The slopes leave out spin–orbit coupling, which can change them.", "The remaining notes are on the crystal's structure and ground state.", "The gap of an oxide of Zn, Cd, In or tetravalent Sn in r²SCAN is often half the real one."], "caution": "Some of these results are doubtful; see the notes after them.", "structure": {"cell": {"a": 10.321, "b": 3.416, "c": 6.657, "beta": 116.09}, "sites": [["Bi", "4i", 0.2024, 0, 0.7278], ["Zn", "2a", 0, 0, 0], ["O", "4i", 0.1691, 0, 0.2997], ["O", "4i", 0.376, 0, 0.0575]], "relaxed_in": "r²SCAN", "starting_structure": "a calculated one from the Materials Project"}, "values": {"gap_slope_with_pressure_meV_per_GPa": null, "gap_slope_with_log_volume_eV": 0.61, "least_direct_gap_slope_with_log_volume_eV": -0.37, "hydrostatic_bulk_modulus_GPa": null}, "ground_state": {"method": "r²SCAN", "program": "dft", "energy_above_hull_meV_per_atom": 61, "band_gap_eV": 2.23, "band_gap_with_spin_orbit_eV": 2.14, "magnetic_order": "none"}, "notes_on_the_results": {"notes": ["With 2% less and more volume (steps of 0.02 in ln V), and the shape and atoms relaxed, the pressure changes by +1.27 and −1.06 GPa, which is a bulk modulus of 58.3 GPa. Each 1% of volume changes a by 0.34%, b by 0.16% and c by 0.42%, and the angles too. Since layers, chains and molecules are too easily squeezed without dispersion forces, that modulus can't be trusted, and nor can a slope per GPa, so neither counts as a result.", "The r²SCAN gap changes by −13 meV when squeezed and by +12 meV when stretched, so dE/d ln V is 0.61 eV and dE/dP is −10.4 meV per GPa.", "The least direct gap changes by +8 meV when squeezed and by −6 meV when stretched, so its dE/d ln V is −0.37 eV and its dE/dP is 6.3 meV per GPa.", "A slope of under 1 eV in the volume is within the method's error, so even its sign is unsure.", "The remaining notes are on the crystal's structure and ground state.", "The crystal's relaxation began in space group P-1 with 14 atoms in the primitive cell, and ended within 0.03 Å of the higher symmetry of space group C2/m.", "Another structure of this formula, one built by analogy with a form of ZnSb₂O₄, in space group P4_2/mbc, lies 12 meV per atom below the crystal."]}, "run_times": {"this_property": ["r²SCAN relaxation in a fixed cell, 9 runs (7 atoms, 432 k-points): from 6 s (1 step) to 15 s (5 steps) on 16 vCPUs (AMD EPYC), summing to 1.7 min.", "r²SCAN single point with band energies, 3 runs (7 atoms, 108 k-points, bands at 89 k-points): 10 to 11 s each on 4 vCPUs (AMD EPYC), summing to 31 s.", "Together these used 29 vCPU-minutes."]}}